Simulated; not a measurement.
{"formula": "GaAlP2", "space_group": "I-42d", "property": "effective masses", "method": {"name": "r²SCAN without spin–orbit coupling or phonons, as the bare bands' conductivity masses, averaged over each edge's carriers at 300 K", "program": "The DFT code and BoltzTraP2 26.3.1", "known_error": "In our tests against HSE06 with spin–orbit coupling, r²SCAN's mean masses were 8% off for the electrons of 12 semiconductors and 13% off for the holes of nine, which were mostly too light."}, "notes": ["A carrier's mass is the harmonic mean over directions.", "The distance to the next band is the least at one k-point, among the states within 0.1 eV of the edge.", "The remaining notes are on the crystal's structure and ground state.", "The gap in r²SCAN is typically 20 to 30% too narrow, by our tests."], "structure": {"cell": {"a": 5.465, "c": 10.935}, "sites": [["Ga", "4a", 0, 0, 0], ["Al", "4b", 0, 0, 0.5], ["P", "8d", 0.2496, 0.25, 0.125]], "relaxed_in": "r²SCAN", "starting_structure": "a calculated one from the Alexandria database"}, "values": {"electron_mass_mₑ": 0.38, "electron_masses_by_direction_mₑ": {"in the ab plane": 0.37, "along c": 0.4}, "electron_density_of_states_mass_mₑ": 0.9, "effective_density_of_conduction_states_at_300_K_per_cm3": 2.1e+19, "conduction_bottom_at": "Γ", "distance_to_the_next_conduction_band_eV": 0.0, "hole_mass_mₑ": 0.51, "hole_masses_by_direction_mₑ": {"in the ab plane": 0.51, "along c": 0.51}, "hole_density_of_states_mass_mₑ": 1.7, "effective_density_of_valence_states_at_300_K_per_cm3": 5.4e+19, "valence_top_at": "Γ", "distance_to_the_next_valence_band_eV": 0.0}, "ground_state": {"method": "r²SCAN", "program": "dft", "energy_above_hull_meV_per_atom": 4, "magnetic_order": "none"}, "run_times": {"this_property": ["r²SCAN single point with band energies (8 atoms, 75 k-points, bands at 46 k-points): 8 s on 4 vCPUs (AMD EPYC).", "r²SCAN single point with band energies, 5 runs (8 atoms, 75 k-points): from 7 s to 10 s (both of those: bands at 320 k-points) on 16 vCPUs, summing to 44 s.", "BoltzTraP2, band interpolation and Boltzmann transport (8 atoms, 7 bands, 704 irreducible k-points): 25 s on 4 vCPUs (Intel Xeon).", "Together these used 14 vCPU-minutes."]}}